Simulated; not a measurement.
{"formula": "Te", "space_group": "C2/m", "property": "Bader charges", "method": {"name": "r²SCAN+rVV10, with Bader's analysis of the density", "program": "our DFT code", "known_error": "In our tests on over 100 crystals, our DFT code's and VASP's mean charges of an element differed by 0.01 e in the median, and by about 0.3 e at most, in perchlorates, where our DFT code's match a calculation with all the electrons."}, "notes": ["Sites are numbered by element in the order of the structure's list, and are given only where an element's atoms differ by 0.05 e or more.", "A Bader charge is not an oxidation state: in a salt it's usually smaller, and in an alloy it also counts how the atoms share the space.", "Our own script averages the atoms' charges, and gives any maximum of the density on a bond between two like atoms of a non-metal or metalloid to those atoms.", "Electrons between the atoms, as in an electride, count as an atom's unless the density has a maximum there.", "The values leave out spin–orbit coupling."], "structure": {"cell": {"a": 7.538, "b": 4.272, "c": 5.968, "beta": 90.81}, "sites": [["Te", "2a", 0, 0, 0], ["Te", "4i", 0.3119, 0, 0.3381]], "relaxed_in": "r²SCAN+rVV10", "starting_structure": "a calculated one from the Materials Project"}, "values": {"mean_charges_e": {"Te": 0.0}, "charges_of_unlike_sites_e": {"Te1": -0.05, "Te2": 0.02}, "mean_basin_volumes_Å3": {"Te": 32.0}}, "ground_state": {"method": "r²SCAN+rVV10", "program": "our DFT code", "energy_above_hull_meV_per_atom": 57, "magnetic_order": "none"}, "notes_on_the_results": {"notes": ["The remaining notes are on the crystal's structure and ground state.", "The crystal lies 57 meV per atom above another structure of this formula, a measured one (COD 9008580) in space group P3_221, whose strongest bonds, judged by their lengths, form chains.", "Spin–orbit coupling takes the ground state's density of states at the Fermi level from 0.16 to 0.20 per eV per atom."]}, "run_times": {"this_property": ["Our DFT code, r²SCAN+rVV10 single point with Bader charges (3 atoms, 2,560 k-points): 10 s on 16 vCPUs (AMD EPYC)."]}}